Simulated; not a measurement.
{"material": "Pd3Ga7", "space_group": "Im-3m (229)", "method": "Plane-wave PAW DFT in our DFT code, on a perfect, fully ordered crystal, which may really be disordered, or stable only at another pressure or temperature. The main method, r²SCAN, relaxed it at 0 K within its space group, and searched its primitive cell for a lower electronic or magnetic state. Its Fermi surface is in r²SCAN, PBEsol, LAK (the meta-GGA of Lebeda, Aschebrock and Kümmel), HSE06 and r²SCAN with spin–orbit coupling, all from that structure and any moments, with no further search. Spin–orbit coupling is left out unless it's named. The interpolated bands were cut into sheets at a row of energies, for a thermal mean at 295 K, and Chambers's formula was summed over the electrons' semiclassical orbits on them, without magnetic breakdown. Except in any section on phonons, the scattering isn't calculated. Every state is assumed to have either the same mean free path λ or the same relaxation time, whose size then cancels from the weak-field Hall coefficient. In r²SCAN, PBEsol, LAK, HSE06 and r²SCAN with spin–orbit coupling the sheets are the program's coarser ones, since the run with the usual ones failed. The Hall tensors for assumed scattering in r²SCAN, PBEsol, LAK, HSE06 and r²SCAN with spin–orbit coupling, at 295 K, and any bands' parts of them, come instead from further runs, in which our own code summed the weak-field limit of Chambers's formula over the sheets' triangles, with no orbits. Those sheets were cut at the usual accuracy, though in PBEsol, LAK, HSE06 and r²SCAN with spin–orbit coupling without the program's optional refinement.", "definitions": "The Hall tensor R is that of E = (R B) × J, and is negative for electrons. Its mean is a third of its trace. The Hall density is 1/|eR|, from that mean, and counts the carriers only for a single round pocket. ρλ is the resistivity times an equal path, and its mean is that of the mean conductivity. The Hall mobility is the size of the mean R over the mean resistivity, so in an anisotropic metal it mixes directions. It's left out where the anisotropy is extreme, or puts it above the mobility for every choice of axes. The ballistic conductance is per area of the named plane. x lies along a, y in the plane of a and b, and z at right angles to both.", "tests": "Our tests, as shares of a Hall tensor's largest component (or of 0.5e-10 m³/C, if that is more), for assumed scattering: in the main method, finer meshes and sheets moved about 4,000 metals' tensors at 0 K by a median 0.3%, about one in 100 by over 10%, and the worst by 56%. Our own sum over the triangles stands in for the orbits where the usual sheets failed, where ρλ differs over tenfold between directions, or where the tensors at 0 and 295 K lie very far apart. In PBEsol, VASP with BoltzTraP2 repeated 131 cells of up to 8 atoms within a median 2.5% for equal paths and 5% for equal times, though a tenth were over about 20% off, and the worst 73%. The finer settings moved the mean transverse magnetoresistance at 100 T nm by a median 0.3% of itself and up to 20%, where it's over 0.001%. HSE06's k-mesh is twice as coarse as the others', and neither it nor the phonons' meshes were tested.", "lab_check": "Our Hall coefficients missed their lab check, which was fixed beforehand for equal paths. In 15 nonmagnetic compounds at room temperature, two of them silicides and none an aluminide, the main method's differed from the measured ones by a median 59%, with one sign wrong, and 5 of 14 elements' signs were wrong too. For equal times the compounds' differed by 57%, with no sign wrong. With the phonons' own scattering they differed by 39%, with no sign wrong, in the 14 that gave a value. Most of the measurements are of films or were read off figures, and three doubtful ones were left out. Other studies of three of our worst misses, which we looked for only afterwards, differ from those used by up to tenfold and lie nearer to ours, so these figures may overstate our errors up to twofold.", "series": ["The Ga–Pd system: Hall coefficients", "Crystals in Im-3m with 6+8 Ga and 6 X in the primitive cell: Hall coefficients"], "doubts": ["Some of these results are doubtful; see the notes after them."], "with_the_phonons'_scattering": "Its phonons weren't calculated, so its stability is unchecked too.", "Hall_coefficient_at_295_K_for_assumed_scattering_1e-10_m3_C": {"r²SCAN": {"equal_mean_free_paths": 2.3, "equal_relaxation_times": -0.71}, "PBEsol": {"equal_mean_free_paths": 2.13, "equal_relaxation_times": -0.407}, "LAK": {"equal_mean_free_paths": 2.52, "equal_relaxation_times": -0.925}, "HSE06": {"equal_mean_free_paths": 2.44, "equal_relaxation_times": -0.752}, "r²SCAN with spin–orbit coupling": {"equal_mean_free_paths": 2.33, "equal_relaxation_times": -0.637}}, "its_mean_for_equal_paths": {"sign": "All 5 methods with a value have it positive, though they share that assumption.", "range_across_methods_1e-10_m3_C": 0.39, "as_percent_of_their_mean_size": 17.0, "equal_times_give_the_opposite_sign_in": ["r²SCAN", "PBEsol", "LAK", "HSE06", "r²SCAN with spin–orbit coupling"]}, "by_band_in_r²SCAN_for_equal_paths": {"about": "The bands near the Fermi level, upwards in energy, but for those with next to no part. Two that a screw axis sticks together on a face of the zone count as one.", "bands": [{"percent_of_the_conductivity": 0.1, "part_of_the_mean_Hall_coefficient_1e-10_m3_C": 0.071}, {"percent_of_the_conductivity": 8.4, "part_of_the_mean_Hall_coefficient_1e-10_m3_C": 1.97}, {"percent_of_the_conductivity": 18.3, "part_of_the_mean_Hall_coefficient_1e-10_m3_C": 1.76}, {"percent_of_the_conductivity": 22.6, "part_of_the_mean_Hall_coefficient_1e-10_m3_C": 1.54}, {"percent_of_the_conductivity": 33.4, "part_of_the_mean_Hall_coefficient_1e-10_m3_C": -0.65}, {"percent_of_the_conductivity": 17.2, "part_of_the_mean_Hall_coefficient_1e-10_m3_C": -2.39}]}, "magnetoresistance": {"about": "The rise of the resistivity in a field, in % and to no finer than 0.001, for equal paths. It depends only on the field times the path. A mean is over fields and currents along x, y and z. These values have no lab check.", "transverse_mean": {"r²SCAN": {"100 T nm": 3.4, "1000 T nm": 64.0}, "PBEsol": {"100 T nm": 3.4, "1000 T nm": 63.0}, "LAK": {"100 T nm": 3.6, "1000 T nm": 65.0}, "HSE06": {"100 T nm": 3.4, "1000 T nm": 65.0}, "r²SCAN with spin–orbit coupling": {"100 T nm": 3.4, "1000 T nm": 64.0}}, "longitudinal_mean": {"r²SCAN": {"100 T nm": 2.3, "1000 T nm": 36.0}, "PBEsol": {"100 T nm": 2.4, "1000 T nm": 37.0}, "LAK": {"100 T nm": 2.3, "1000 T nm": 36.0}, "HSE06": {"100 T nm": 2.3, "1000 T nm": 36.0}, "r²SCAN with spin–orbit coupling": {"100 T nm": 2.3, "1000 T nm": 36.0}}}, "Fermi_surface": {"r²SCAN": {"rho_lambda_1e-16_ohm_m2": 17.5, "mean_speed_1e5_m_s": 9.72, "ballistic_conductance_1e15_S_m2": {"(001)": 0.449, "(110)": 0.414, "(111)": 0.425}}, "PBEsol": {"rho_lambda_1e-16_ohm_m2": 17.3, "mean_speed_1e5_m_s": 9.19, "ballistic_conductance_1e15_S_m2": {"(001)": 0.453, "(110)": 0.419, "(111)": 0.43}}, "LAK": {"rho_lambda_1e-16_ohm_m2": 17.7, "mean_speed_1e5_m_s": 9.94, "ballistic_conductance_1e15_S_m2": {"(001)": 0.446, "(110)": 0.409, "(111)": 0.42}}, "HSE06": {"rho_lambda_1e-16_ohm_m2": 17.5, "mean_speed_1e5_m_s": 11.0, "ballistic_conductance_1e15_S_m2": {"(001)": 0.451, "(110)": 0.414, "(111)": 0.426}}, "r²SCAN with spin–orbit coupling": {"rho_lambda_1e-16_ohm_m2": 17.6, "mean_speed_1e5_m_s": 9.64, "ballistic_conductance_1e15_S_m2": {"(001)": 0.447, "(110)": 0.413, "(111)": 0.424}}}, "at_0_K": {"Hall_coefficient_1e-10_m3_C": {"r²SCAN": {"equal_mean_free_paths": 2.74, "equal_relaxation_times": -0.664}}, "largest_change_of_a_component_with_finer_meshes_and_sheets_in_r²SCAN": {"equal_mean_free_paths": {"1e-10_m3_C": 0.005, "percent_of_the_largest_component": 0.2}, "equal_relaxation_times": {"1e-10_m3_C": 0.004, "percent_of_the_largest_component": 0.7}}}, "copper_calculated_likewise": {"Hall_coefficient_at_295_K_1e-10_m3_C": {"with_the_phonons'_scattering": {"r²SCAN": -0.399, "PBEsol": -0.389, "RPBE": -0.477}, "equal_mean_free_paths": {"r²SCAN": -0.357, "PBEsol": -0.358, "LAK": -0.35, "HSE06": -0.375}, "equal_relaxation_times": {"r²SCAN": -0.452, "PBEsol": -0.453, "LAK": -0.444, "HSE06": -0.472}}, "transverse_magnetoresistance_at_100_T_nm_percent": {"r²SCAN": 0.027, "PBEsol": 0.027, "LAK": 0.027, "HSE06": 0.028}}, "structure_in_r²SCAN": {"conventional_cell": {"lengths_A": [8.7766, 8.7766, 8.7766], "angles_deg": [90.0, 90.0, 90.0]}, "primitive_vectors_A": [[-4.3883, 4.3883, 4.3883], [4.3883, -4.3883, 4.3883], [4.3883, 4.3883, -4.3883]], "fractional_sites": [["Pd", 0.0, 0.3435, 0.3435], ["Pd", 0.0, 0.6565, 0.6565], ["Pd", 0.3435, 0.0, 0.3435], ["Pd", 0.6565, 0.0, 0.6565], ["Pd", 0.3435, 0.3435, 0.0], ["Pd", 0.6565, 0.6565, 0.0], ["Ga", 0.5, 0.75, 0.25], ["Ga", 0.5, 0.25, 0.75], ["Ga", 0.25, 0.5, 0.75], ["Ga", 0.75, 0.5, 0.25], ["Ga", 0.75, 0.25, 0.5], ["Ga", 0.25, 0.75, 0.5], ["Ga", 0.328, 0.328, 0.328], ["Ga", 0.0, 0.0, 0.672], ["Ga", 0.0, 0.672, 0.0], ["Ga", 0.672, 0.0, 0.0], ["Ga", 0.0, 0.0, 0.328], ["Ga", 0.672, 0.672, 0.672], ["Ga", 0.0, 0.328, 0.0], ["Ga", 0.328, 0.0, 0.0]]}, "notes_on_the_results": {"doubts": ["In HSE06 the program warned of a possible lower state, with a gap or unpaired spins, though true metals can get that warning too. None was searched for.", "The mean Hall coefficient's sign depends on the scattering: r²SCAN's for equal paths is the opposite of that for equal times, and so may be wrong."]}, "run_times": ["r²SCAN relaxation of the crystal, with a search for lower electronic states, in our DFT code (20 atoms): 284 s on 32 vCPUs (Intel Xeon).", "r²SCAN Fermi sheets at 295 K, with their orbits in a magnetic field, in our DFT code, in which at least one calculation stopped for want of memory: 90 s on 16 vCPUs (Intel Xeon).", "r²SCAN Fermi sheets at 295 K, with their orbits in a magnetic field, in our DFT code (20 atoms): 128 s on 16 vCPUs (AMD EPYC).", "r²SCAN Fermi sheets at 0 K, with their orbits in a magnetic field, in our DFT code, 2 runs (20 atoms): 60 to 557 s each on 16 vCPUs (AMD EPYC 9755, Intel Xeon).", "PBEsol Fermi sheets at 295 K, with their orbits in a magnetic field, in our DFT code, in which at least one calculation stopped for want of memory: 79 s on 16 vCPUs (AMD EPYC 9755).", "PBEsol Fermi sheets at 295 K, with their orbits in a magnetic field, in our DFT code (20 atoms): 83 s on 16 vCPUs (AMD EPYC).", "LAK Fermi sheets at 295 K, with their orbits in a magnetic field, in our DFT code, in which at least one calculation stopped for want of memory: 253 s on 16 vCPUs (Intel Xeon).", "LAK Fermi sheets at 295 K, with their orbits in a magnetic field, in our DFT code (20 atoms): 74 s on 16 vCPUs (Intel Xeon).", "HSE06 Fermi sheets at 295 K, with their orbits in a magnetic field, in our DFT code, in which at least one calculation stopped for want of memory: 278 s on 16 vCPUs (Intel Xeon).", "HSE06 Fermi sheets at 295 K, with their orbits in a magnetic field, in our DFT code (20 atoms): 270 s on 16 vCPUs (Intel Xeon).", "r²SCAN with spin–orbit coupling Fermi sheets at 295 K, with their orbits in a magnetic field, in our DFT code, in which at least one calculation stopped for want of memory: 662 s on 16 vCPUs (Intel Xeon).", "r²SCAN with spin–orbit coupling Fermi sheets at 295 K, with their orbits in a magnetic field, in our DFT code (20 atoms): 123 s on 16 vCPUs (AMD EPYC).", "r²SCAN Fermi sheets at 295 K, for the sum over their triangles, in our DFT code, in which at least one calculation stopped for want of memory: 38 s on 16 vCPUs (AMD EPYC).", "r²SCAN Fermi sheets at 295 K, for the sum over their triangles, in our DFT code (20 atoms): 210 s on 32 vCPUs (AMD EPYC).", "PBEsol Fermi sheets at 295 K, for the sum over their triangles, in our DFT code, in which at least one calculation stopped for want of memory: 51 s on 16 vCPUs (Intel Xeon).", "PBEsol Fermi sheets at 295 K, for the sum over their triangles, in our DFT code (20 atoms): 58 s on 32 vCPUs (Intel Xeon).", "LAK Fermi sheets at 295 K, for the sum over their triangles, in our DFT code (20 atoms): 51 s on 16 vCPUs (AMD EPYC).", "HSE06 Fermi sheets at 295 K, for the sum over their triangles, in our DFT code (20 atoms): 231 s on 16 vCPUs (Intel Xeon).", "r²SCAN with spin–orbit coupling Fermi sheets at 295 K, for the sum over their triangles, in our DFT code, in which at least one calculation stopped for want of memory: 154 s on 16 vCPUs (Intel Xeon).", "r²SCAN with spin–orbit coupling Fermi sheets at 295 K, for the sum over their triangles, in our DFT code (20 atoms): 96 s on 32 vCPUs (AMD EPYC)."]}